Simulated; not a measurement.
{"formula": "POF", "space_group": "P2_1", "property": "Pockels effect", "method": {"name": "r²SCAN perturbation theory for χ⁽²⁾, the Raman tensors and the Born charges, and r²SCAN+rVV10 finite displacements for the vibrations at Γ, in a clamped cell at 0 K and at low optical frequency", "program": "The DFT code, with our own scripts for combining those by Veithen, Gonze and Ghosez's formula", "known_error": "In our tests on ten bulk crystals with gaps over 1.5 eV in r²SCAN, a main entry was typically 16% from the measured one and 0.6 to 1.3 times it, but three or four times off against films of AlN and GaN, and other entries were rougher."}, "notes": ["r is in Voigt's notation, with x along a, y along b and z normal to both. Symmetry gives the entries that aren't listed, and all change sign in the inverted crystal.", "Each largest value is over all polarisations of the light and directions of the field. The field's sense, which isn't given, is the one that makes r positive, and its parts' signs follow that.", "A field E changes the refractive index n by −n³rE/2.", "A direction in square brackets is a lattice vector's.", "The electrons' and the ions' parts are given for the six largest entries only.", "The remaining notes are on the crystal's structure and ground state.", "The gap in r²SCAN+rVV10 is typically 20 to 30% too narrow, by our tests."], "caution": "The crystal's structure or ground state is in some doubt; see the notes after the results.", "values": {"largest_r_pm_per_V": 6.6, "largest_n3r_pm_per_V": 31.4, "largest_n3r_over_the_permittivity_along_the_field_pm_per_V": 6.63, "of_the_largest_r": {"light_polarised": "at θ = 41° from z and φ = 119° from x", "field": "at θ = 54° from z and φ = 103° from x", "electrons_part_pm_per_V": 2.19, "ions_part_pm_per_V": 4.42, "clamped_permittivity_along_the_field": 5.45, "vibrations_that_give_most": [{"frequency_cm-1": 583, "part_pm_per_V": 1.87, "kinetic_energy": "60% on P and 39% on O"}, {"frequency_cm-1": 247, "part_pm_per_V": 1.25, "kinetic_energy": "38% on O, 35% on P and 27% on F"}, {"frequency_cm-1": 650, "part_pm_per_V": 0.84, "kinetic_energy": "51% on P and 44% on O"}]}, "of_the_largest_n3r": {"light_polarised": "along [011]", "field": "at θ = 51° from z and φ = 104° from x", "refractive_index": 1.69, "r_pm_per_V": 6.5, "electrons_part_pm_per_V": 2.14, "ions_part_pm_per_V": 4.36, "vibrations_that_give_most": [{"frequency_cm-1": 583, "part_pm_per_V": 1.73, "kinetic_energy": "60% on P and 39% on O"}, {"frequency_cm-1": 247, "part_pm_per_V": 1.15, "kinetic_energy": "38% on O, 35% on P and 27% on F"}]}, "of_the_largest_n3r_over_the_permittivity": {"light_polarised": "at θ = 47° from z and φ = 107° from x", "field": "at θ = 46° from z and φ = 144° from x", "refractive_index": 1.695, "r_pm_per_V": 5.6, "electrons_part_pm_per_V": 2.0, "ions_part_pm_per_V": 3.59, "clamped_permittivity_along_the_field": 4.11, "vibrations_that_give_most": [{"frequency_cm-1": 650, "part_pm_per_V": 1.28, "kinetic_energy": "51% on P and 44% on O"}, {"frequency_cm-1": 583, "part_pm_per_V": 0.94, "kinetic_energy": "60% on P and 39% on O"}]}, "r_pm_per_V": {"r32": -5.11, "r43": -3.8, "r22": -3.59, "r52": 2.18, "r63": 1.53, "r41": 1.23, "r12": -0.94, "r61": -0.33}, "electrons_parts_pm_per_V": {"r32": -1.73, "r43": -1.58, "r22": -0.51, "r52": 0.59, "r63": 0.54, "r41": 0.46}, "ions_parts_pm_per_V": {"r32": -3.37, "r43": -2.22, "r22": -3.08, "r52": 1.6, "r63": 0.99, "r41": 0.77}, "refractive_indices_for_light_polarised": {"at θ = 86° from z and φ = 0° from x": 1.506, "at θ = 4° from z and φ = 180° from x": 1.661, "along b": 1.743}}, "structure": {"cell": {"a": 4.545, "b": 4.298, "c": 4.873, "beta": 106.96}, "sites": [["P", "2a", 0.0522, 0, 0.2215], ["O", "2a", 0.1312, 0.7855, 0.9685], ["F", "2a", 0.3848, 0.1521, 0.323]], "relaxed_in": "r²SCAN+rVV10", "starting_structure": "a calculated one from the Alexandria database"}, "ground_state": {"method": "r²SCAN+rVV10", "program": "dft", "energy_above_hull_meV_per_atom": 127, "magnetic_order": "none"}, "notes_on_the_results": {"notes": ["The electrons' response keeps r²SCAN's own gap, which is about 4.2 eV on its k-mesh, though a mesh can miss the band edges. The cell is clamped, as above its acoustic resonances, so the part that a piezoelectric strain adds is left out.", "The remaining notes are on the crystal's structure and ground state.", "The crystal's relaxation moved far from the starting structure.", "The crystal's relaxation began in space group P1 with 6 atoms in the primitive cell, and ended within 0.03 Å of the higher symmetry of space group P2_1."]}, "run_times": {"this_property": ["r²SCAN DFPT Raman tensors and χ⁽²⁾ with their ground state (6 atoms, 4×4×4 k-mesh, 5×5×5 k-mesh for the density and further k-points of its own for the field's response): 79 s on 16 vCPUs (Intel Xeon).", "r²SCAN+rVV10 finite-difference Γ-point phonons with their ground state (6 atoms, 96 k-points): 24 s on 16 vCPUs (Intel Xeon).", "r²SCAN DFPT permittivity and Born charges with their ground state (6 atoms, 96 k-points, further k-points of its own for the field's response): 25 s on 4 vCPUs (Intel Xeon).", "Together these used 29 vCPU-minutes."]}}